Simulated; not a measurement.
{"formula": "Ba2In5Ga3", "space_group": "P-4m2", "property": "electric field gradients and quadrupole couplings", "method": {"name": "r²SCAN", "program": "dft", "known_error": "In our tests on 74 crystals, 83 quadrupole couplings of various elements lay typically 10% from the measured ones, and within 25% four times in five, though small ones can be far off."}, "notes": ["The gradients are for atoms at rest. Vzz is the tensor's principal value of largest size. A coupling is the size of eQVzz/h, for the isotope's tabulated quadrupole moment Q (Stone, IAEA, INDC(NDS)-0833, 2021). A site's number counts its element's sites in the structure's order.", "Spin–orbit coupling is left out, which can move the gradients at and beside In. In our tests it moved some heavy elements' by next to nothing, and Bi's in Bi₂Se₃ by over half."], "caution": "Some of these results are doubtful; see the notes after them.", "structure": {"cell": {"a": 4.838, "c": 11.608}, "sites": [["Ba", "2g", 0, 0.5, 0.2662], ["In", "1a", 0, 0, 0], ["In", "1b", 0.5, 0.5, 0], ["In", "1c", 0.5, 0.5, 0.5], ["In", "2g", 0, 0.5, 0.8509], ["Ga", "1d", 0, 0, 0.5], ["Ga", "2g", 0, 0.5, 0.6176]], "relaxed_in": "r²SCAN", "starting_structure": "a calculated one from the Alexandria database"}, "values": {"sites": {"Ba": {"Vzz_1e21_V_per_m2": 3.24, "asymmetry": 0.0, "isotope": "137Ba", "quadrupole_coupling_size_MHz": 18.5, "highest_NQR_line_MHz": 9.25}, "In1": {"Vzz_1e21_V_per_m2": -9.93, "asymmetry": 0.0, "isotope": "115In", "quadrupole_coupling_size_MHz": 185, "highest_NQR_line_MHz": 30.9}, "In2": {"Vzz_1e21_V_per_m2": -10.3, "asymmetry": 0.0, "isotope": "115In", "quadrupole_coupling_size_MHz": 192, "highest_NQR_line_MHz": 32.0}, "In3": {"Vzz_1e21_V_per_m2": -8.49, "asymmetry": 0.0, "isotope": "115In", "quadrupole_coupling_size_MHz": 159, "highest_NQR_line_MHz": 26.4}, "In4": {"Vzz_1e21_V_per_m2": -4.17, "asymmetry": 0.04, "isotope": "115In", "quadrupole_coupling_size_MHz": 77.9, "highest_NQR_line_MHz": 13.0}, "Ga1": {"Vzz_1e21_V_per_m2": -6.3, "asymmetry": 0.0, "Vzz_axis": "along c", "isotope": "69Ga", "quadrupole_coupling_size_MHz": 26.0, "highest_NQR_line_MHz": 13.0}, "Ga2": {"Vzz_1e21_V_per_m2": 1.5, "asymmetry": 0.63, "Vzz_axis": "at right angles to c", "isotope": "69Ga", "quadrupole_coupling_size_MHz": 6.22, "highest_NQR_line_MHz": 3.31}}}, "ground_state": {"method": "r²SCAN", "program": "dft", "energy_above_hull_meV_per_atom": 20, "magnetic_order": "none"}, "notes_on_the_results": {"notes": ["By Löwdin's projections, Ga1's p orbital along the axis of Vzz holds 0.74 electrons, and the two across it 0.58 each on average; Ga2's p orbital along the axis of Vzz holds 0.72 electrons, and the two across it 0.75 each on average. These counts move charge from anions to cations, so they compare only between sites with like neighbours, and to about 0.03 electron. In our tests an imbalance of under 0.2 electron followed the gradient poorly.", "At Ba, In1, In2, In3 and In4, a coarser mesh of k-points may change the gradient by up to a quarter, or by 0.04 × 10²¹ V/m² where it is small."]}, "run_times": {"this_property": ["r²SCAN single point with electric field gradients, 2 runs (10 atoms): 17 s (726 k-points) and 26 s (1,440 k-points) on 16 vCPUs (AMD EPYC).", "r²SCAN single point (10 atoms, 300 k-points): 39 s on 4 vCPUs (AMD EPYC).", "Together these used 14 vCPU-minutes."]}}